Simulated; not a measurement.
{"formula": "K2PtAs2Se6", "space_group": "P-3", "property": "effective masses", "method": {"name": "r²SCAN+rVV10 without spin–orbit coupling or phonons, as the bare bands' conductivity masses, averaged over each edge's carriers at 300 K", "program": "The DFT code and BoltzTraP2 26.3.1", "known_error": "In our tests against HSE06 with spin–orbit coupling, r²SCAN's mean masses were 8% off for the electrons of 12 semiconductors and 13% off for the holes of nine, which were mostly too light."}, "notes": ["A carrier's mass is the harmonic mean over directions.", "The distance to the next band is the least at one k-point, among the states within 0.1 eV of the edge.", "Spin–orbit coupling on its heavy atoms can change the masses markedly.", "Coordinates of k are in the reciprocal axes of the conventional cell."], "caution": "The crystal's structure or ground state is in some doubt; see the notes after the results.", "values": {"electron_mass_mₑ": 1.1, "electron_masses_by_direction_mₑ": {"in the ab plane": 0.77, "along c": 4.4}, "electron_density_of_states_mass_mₑ": 2.8, "effective_density_of_conduction_states_at_300_K_per_cm3": 1.2e+20, "conduction_bottom_at": "L", "distance_to_the_next_conduction_band_eV": 0.6, "hole_mass_mₑ": 1.7, "hole_masses_by_direction_mₑ": {"in the ab plane": 1.8, "along c": 1.6}, "hole_density_of_states_mass_mₑ": 3.3, "effective_density_of_valence_states_at_300_K_per_cm3": 1.5e+20, "valence_top_at": "near k = (0.11, 0, 0.5)", "distance_to_the_next_valence_band_eV": 0.46}, "structure": {"cell": {"a": 6.823, "c": 7.28}, "sites": [["K", "2d", "1/3", "2/3", 0.4119], ["Pt", "1a", 0, 0, 0], ["As", "2d", "1/3", "2/3", 0.9598], ["Se", "6g", 0.0986, 0.3267, 0.7869]], "relaxed_in": "r²SCAN+rVV10", "starting_structure": "a calculated one, made by putting other elements into a structure from the Materials Project or the Crystallography Open Database and relaxing it with the learned potential PET-OMat"}, "ground_state": {"method": "r²SCAN+rVV10", "program": "dft", "energy_above_hull_meV_per_atom": 20, "magnetic_order": "none"}, "notes_on_the_results": {"notes": ["The remaining notes are on the crystal's structure and ground state.", "At its size, the gap in r²SCAN+rVV10 is typically 20 to 40% too narrow, by our tests, and can be under half the real one."]}, "run_times": {"this_property": ["r²SCAN+rVV10 single point with band energies, 5 runs (11 atoms, 96 k-points): from 9 s (bands at 36 k-points) to 34 s (bands at 256 k-points) on 16 vCPUs (Intel Xeon), summing to 2.0 min.", "r²SCAN+rVV10 single point with band energies (11 atoms, 96 k-points, bands at 1 k-point): 14 s on 4 vCPUs (Intel Xeon).", "BoltzTraP2, band interpolation and Boltzmann transport (11 atoms, 3 bands, 516 irreducible k-points): 3 s on 4 vCPUs (AMD EPYC).", "Together these used 33 vCPU-minutes."]}}